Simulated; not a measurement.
{"formula": "HfSe2", "space_group": "P-3m1", "property": "surface energy and band edges", "of": {"face": "(0 0 0 1)", "termination": "Se, with Hf at 1.56 Å beneath it as cut"}, "method": {"name": "r²SCAN+rVV10 on a slab, with HSE06 for the band edges that are marked so", "program": "dft", "known_error": "In our tests on ten faces, ionisation energies were on average 0.4 eV off in HSE06 and 0.8 in r²SCAN, and up to 1.1 and 1.7 too low (MgO), and seven faces' affinities 0.3 and 0.4 eV off on average, and up to 0.9 and 1.2; the surface energy is untested."}, "notes": ["Layers, chains or molecules can stay where the learned potential left them, with forces under the limit, so the outer atoms' moves are unsure.", "The cut breaks no bond between nearest neighbours.", "The slab is bare and stoichiometric. A learned potential (PET-OMat) chose its cut and starting positions, from which r²SCAN+rVV10 relaxed it, with its middle held. A reconstruction may have been missed.", "The remaining notes are on the crystal's structure and ground state.", "With spin–orbit coupling a gap in r²SCAN+rVV10 is usually too narrow, so it needn't be nearer the real one than the gap without."], "caution": "The crystal's structure or ground state is in some doubt; see the notes after the results.", "structure": {"cell": {"a": 3.752, "c": 6.207}, "sites": [["Hf", "1a", 0, 0, 0], ["Se", "2d", "1/3", "2/3", 0.2511]], "relaxed_in": "r²SCAN+rVV10", "starting_structure": "a calculated one from the Materials Project", "slab": {"atoms": 12, "thickness_A": 24.8, "surface_cell": {"a": 3.75, "b": 3.75, "gamma": 120.0}}}, "values": {"surface_energy_J_per_m2": 0.16, "cleavage_energy_meV_per_A2": 19.7, "ionisation_energy_eV": 5.87, "electron_affinity_eV": 5.08, "ionisation_energy_hse06_eV": 6.06, "electron_affinity_hse06_eV": 4.9, "gap_at_face_eV": 0.79, "tensile_surface_stress_averaged_over_directions_N_per_m": -0.1, "outer_atoms_move_out_from_slab_middle_A": {"Se": 0.01}}, "ground_state": {"method": "r²SCAN+rVV10", "program": "dft", "energy_above_hull_meV_per_atom": 0, "magnetic_order": "none"}, "notes_on_the_results": {"notes": ["The values leave out spin–orbit coupling, which takes the crystal's gap from 0.79 to 0.61 eV, and can move both band edges.", "The remaining notes are on the crystal's structure and ground state.", "At its size, the gap in r²SCAN+rVV10 is typically 20 to 40% too narrow, by our tests, and can be under half the real one."]}, "run_times": {"this_property": ["The learned potential PET-OMat, first guess at the structure, which DFT may not use (3 atoms): 9 s on 4 vCPUs (AMD EPYC).", "The learned potential PET-OMat, screening and relaxations of candidate slabs (at most 128 atoms, 12 faces): 33 s on 16 vCPUs (AMD EPYC).", "r²SCAN+rVV10 relaxation in a fixed cell (9 atoms, 36 k-points, cell with vacuum, 3 steps): 24 s on 4 vCPUs (AMD EPYC).", "r²SCAN+rVV10 relaxation in a fixed cell (12 atoms, 36 k-points, cell with vacuum, 2 steps): 16 s on 16 vCPUs (AMD EPYC).", "r²SCAN+rVV10 single point, 4 runs: from 4 s (3 atoms, 384 k-points) to 22 s (12 atoms, 64 k-points, cell with vacuum) on 4 vCPUs (AMD EPYC), summing to 49 s.", "r²SCAN+rVV10 single point with band energies, 3 runs: from 4 s (3 atoms, 243 k-points, bands at 1 k-point) to 33 s (12 atoms, 64 k-points, bands at 16 k-points, cell with vacuum) on 4 vCPUs (AMD EPYC), summing to 42 s.", "HSE06 single point with band energies (3 atoms, 243 k-points, bands at 2 k-points): 29 s on 16 vCPUs (AMD EPYC).", "HSE06 single point (9 atoms, 25 k-points, cell with vacuum): 29 s on 16 vCPUs (AMD EPYC).", "Together these used 37 vCPU-minutes."]}}